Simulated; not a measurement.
{"property": "core-level binding energies and their shifts (XPS)", "surface": "bare NiAl(110)", "species": "acetone (acetone), adsorbed whole. 1 of its C is bonded to 1 Ni of the surface; its O is bonded to 2 Al of the surface.", "structure_from": "r²SCAN+rVV10 in our DFT code relaxed it, after a search with a learned potential. It's the lowest structure found in which the adsorbate stays whole, and its reactions, which may lead lower, weren't searched for. In that functional it lies at -0.91 eV from the clean slab and the free adsorbate.", "series": ["Core levels after adsorption of acetone on bare silicides and aluminides, changing the compound"], "slab": "The slab was cut from the bulk crystal, with 4 atomic layers. The lowest 2 are held at the bulk's places. Here its cell has 32 Ni, 32 Al, 3 C, O and 6 H in all, on 0.92 nm², which makes 1.08 of the added species per nm².", "definition": "A binding energy is the energy that takes one electron out of that atom's core shell, with the other electrons relaxed and the nuclei held, as in the main line of an X-ray photoelectron spectrum (XPS). It counts from the Fermi level. For a shift from a gas, the clean face's work function is added. A shift is this line less the other, so that a positive one is a higher binding energy. Its initial-state part is the change in the depth of the shell's Kohn–Sham level without a hole, and its final-state part is the rest, which is negative where the hole is better screened. Satellites, multiplets and vibrations are left out.", "method": "Plane-wave PAW DFT in VASP 6.6.1, in r²SCAN, RPBE and PBEsol, all on that one structure, with a cutoff of 450 eV, real-space projectors, Gaussian smearing of 0.15 eV, a Γ-centred 3×3 mesh, and the Coulomb kernel cut off across the vacuum. The PAW files are Ni, Al_GW, C, O and H. Each energy is the difference of two self-consistent total energies, with and without the hole (ΔSCF). The hole is spherical and has no spin, and the rest of the core is frozen. The runs have no spin. The electron goes to the Fermi level. Our own classical correction, for a charge and its mirror image with the calculated dipole, takes out the repulsion of the hole's periodic images. Charges are Bader's, from critic2, and count the hole's own. They're only a rough guide to a shift, since a hole makes its atom's basin swell, and the border between two atoms of one element moves easily. So a species' gain of Bader electrons overstates what the hole draws from the slab, most of all where its atom is bonded to the surface. A bond here is a distance within about 0.4 Å of the sum of two covalent radii.", "scale": "The calculation gives only differences, so each functional is made to match one measured line of each element, which no shift depends on: O 1s at 539.9 eV in H2O gas (as given by Ozaki et al., 2016); C 1s at 290.84 eV in CH4 gas (as given by Wang and Chong, 2025); Ni 2p3/2 at 852.8 eV from the Fermi level in NiAl (as given by Hsu et al., 1988); Al 2p3/2 at 72.7 eV from the Fermi level in aluminium (as given by Preobrajenski et al., 2021).", "known_errors": "Our lab check was on faces of metals, clean and with atoms or small molecules. r²SCAN missed 19 measured shifts of the substrate's own top atoms by 0.07 eV on average, or 20% of their mean size (RPBE by 0.06 eV and PBEsol by 0.06 eV), and by 0.1 at most, and had the right sign in 15 of the 15 of 0.2 eV or more. It missed 34 binding energies by 0.20 eV on average, or 0.05% (RPBE by 0.26 eV and PBEsol by 0.27 eV), and by 0.7 at most. In a change of those from one species or surface to another it missed by 0.29 eV, or 23% of the changes' mean size. That met our own marks. It had no case like this one, with such a species on this sort of substrate, so these values' errors may be larger. The scale of Al is set in a metallic crystal, and carries over to other materials less well. On such scales r²SCAN's binding energies of gases were off from measurements by -0.1 to +0.1 eV for Sn, -1.2 to -0.3 eV for Ti, -1.1 to -0.3 eV for Cr, +0.3 to +0.4 eV for Fe and +0.2 to +0.9 eV for Co (at most 0.3%), and no other element was tested. A distance between such a line and another element's has that error too, and shifts between like compounds should be surer. On the molecules by which we chose the PAW files, r²SCAN's shifts differed on average from those of all-electron PySCF, whose whole core relaxes, by 0.03 eV for O (2%; 8 molecules; 0.05 eV in the final-state part alone), 0.05 eV for C (1%; 10 molecules; 0.03 eV in the final-state part alone), 0.08 eV for Ni (8%; 3 molecules; 0.23 eV in the final-state part alone) and 0.15 eV for Al (6%; 6 molecules; 0.09 eV in the final-state part alone). In tests on Al, Cu or Ru, a line moved by 0.02 eV on average and 0.07 at most with the holes twice as far apart, at the same coverage (6 holes, in PBEsol); by 0.01 eV on average and 0.02 at most with a finer k-mesh (6 holes, in PBEsol); by 0.04 eV on average and 0.14 at most with a cutoff of 600 eV and exact projectors (6 holes, in r²SCAN). At the top of a tall species the holes' distance moved one by 0.11 eV. No thicker slab of a metal was tested. No shift of a surface species from a free molecule was checked against measurements, and such a one also has the error of the face's vacuum level. The lines are for this coverage, and include the field of the species in the other cells. In three PBEsol tests outside metals, a quarter of the coverage moved a line by 0.14 to 0.37 eV, or 14 to 27% of the species' change to the vacuum level. A line also depends on its structure: bonds 0.02 Å shorter moved one molecule's Hf 4f by 0.22 eV.", "substrate": {"about": "Its own lines are of a hole in a supercell of 128 atoms of the bulk crystal, at the slab's calculated lattice. The scales' crystals have lattices of their own, so even a pure metal's line can differ a little from the one that sets its scale.", "binding_energy_eV": {"Ni 2p3/2": {"r²SCAN": 852.87, "RPBE": 852.87, "PBEsol": 852.87}, "Al 2p3/2": {"r²SCAN": 72.42, "RPBE": 72.48, "PBEsol": 72.46}}, "clean_face's_work_function_eV": {"r²SCAN": 4.83, "RPBE": 4.62, "PBEsol": 4.81}, "work_function_with_the_species_in_r²SCAN_eV": 4.28}, "lines": [{"line": "O 1s", "atom": "O1", "which_is": "O in acetone, bonded to C, and to 2 Al of the surface", "atoms_like_it_with_itself": 1, "bond_lengths_ang": {"C": [1.48], "surface Al": [1.91, 1.92]}, "height_over_the_clean_face's_outermost_heavy_atom_ang": 1.3, "binding_energy_eV": {"r²SCAN": 531.17, "RPBE": 531.19, "PBEsol": 531.37}, "shifts": [{"from": "free acetone's O bonded to C", "eV": {"r²SCAN": -1.78, "RPBE": -1.95, "PBEsol": -1.71}, "initial-state_part_in_r²SCAN_eV": 1.96, "final-state_part_in_r²SCAN_eV": -3.74}], "in_r²SCAN": {"bader_charge_without_and_with_the_hole_e": [-1.42, -0.89], "species'_gain_of_bader_electrons_with_the_hole": 0.51, "correction_for_the_hole's_images_already_included_eV": -0.01}}, {"line": "C 1s", "atom": "C2", "which_is": "C in acetone, bonded to O and 2 C, and to Ni of the surface", "atoms_like_it_with_itself": 1, "bond_lengths_ang": {"O": [1.48], "C": [1.51, 1.51], "surface Ni": [1.96]}, "height_over_the_clean_face's_outermost_heavy_atom_ang": 1.9, "binding_energy_eV": {"r²SCAN": 284.82, "RPBE": 284.87, "PBEsol": 285.04}, "shifts": [{"from": "free acetone's C bonded to O and 2 C", "eV": {"r²SCAN": -4.05, "RPBE": -4.02, "PBEsol": -3.85}, "initial-state_part_in_r²SCAN_eV": 0.07, "final-state_part_in_r²SCAN_eV": -4.12}], "in_r²SCAN": {"bader_charge_without_and_with_the_hole_e": [0.26, -0.58], "species'_gain_of_bader_electrons_with_the_hole": 0.77, "correction_for_the_hole's_images_already_included_eV": -0.02}}, {"line": "C 1s", "atom": "C3", "which_is": "C in acetone, bonded to 3 H and C", "atoms_like_it_with_itself": 2, "bond_lengths_ang": {"H": [1.09, 1.09, 1.1], "C": [1.51]}, "height_over_the_clean_face's_outermost_heavy_atom_ang": 2.7, "binding_energy_eV": {"r²SCAN": 284.21, "RPBE": 284.26, "PBEsol": 284.25}, "shifts": [{"from": "free acetone's C bonded to 3 H and C", "eV": {"r²SCAN": -2.09, "RPBE": -2.19, "PBEsol": -2.07}, "initial-state_part_in_r²SCAN_eV": 0.43, "final-state_part_in_r²SCAN_eV": -2.52}], "in_r²SCAN": {"bader_charge_without_and_with_the_hole_e": [0.01, -1.11], "species'_gain_of_bader_electrons_with_the_hole": 0.5, "correction_for_the_hole's_images_already_included_eV": -0.08}}, {"line": "Ni 2p3/2", "atom": "Ni4", "which_is": "surface Ni bonded to 6 Al and 3 Ni, and to C of the species", "atoms_like_it_with_itself": 1, "bond_lengths_ang": {"Al": [2.33, 2.33, 2.51, 2.51, 2.76, 2.76], "Ni": [2.76, 2.91, 2.92], "species C": [1.96]}, "height_over_the_clean_face's_outermost_heavy_atom_ang": 0.0, "binding_energy_eV": {"r²SCAN": 852.91, "RPBE": 852.88, "PBEsol": 852.86}, "shifts": [{"from": "the substrate's own line", "eV": {"r²SCAN": 0.04, "RPBE": 0.0, "PBEsol": -0.01}, "initial-state_part_in_r²SCAN_eV": 0.0, "final-state_part_in_r²SCAN_eV": 0.04}], "in_r²SCAN": {"bader_charge_without_and_with_the_hole_e": [-1.17, -0.62], "correction_for_the_hole's_images_already_included_eV": 0.0}}, {"line": "Al 2p3/2", "atom": "Al5", "which_is": "surface Al bonded to 6 Ni and 4 Al, and to O of the species", "atoms_like_it_with_itself": 2, "bond_lengths_ang": {"Ni": [2.44, 2.52, 2.55, 2.55, 2.58, 2.76], "Al": [2.79, 2.88, 2.94, 2.96], "species O": [1.92]}, "height_over_the_clean_face's_outermost_heavy_atom_ang": 0.0, "binding_energy_eV": {"r²SCAN": 72.86, "RPBE": 72.89, "PBEsol": 72.88}, "shifts": [{"from": "the substrate's own line", "eV": {"r²SCAN": 0.43, "RPBE": 0.42, "PBEsol": 0.42}, "initial-state_part_in_r²SCAN_eV": 0.56, "final-state_part_in_r²SCAN_eV": -0.13}], "in_r²SCAN": {"bader_charge_without_and_with_the_hole_e": [1.78, 0.46], "correction_for_the_hole's_images_already_included_eV": 0.0}}], "agreement_of_the_functionals": {"shifts_whose_sign_they_agree_on": 4, "shifts_whose_sign_they_disagree_on": 0, "other_shifts_within_0.1_eV_of_zero_in_one_or_more": 1, "their_mean_span": "0.12 eV, or 7% of the shifts' mean size"}, "clean_face's_top_atoms'_binding_energies_in_r²SCAN_eV": ["Al bonded to 6 Ni and 4 Al, 0.0 Å deep: 72.25", "Ni bonded to 6 Al and 4 Ni, 0.2 Å deep: 852.50", "Al bonded to 8 Ni and 6 Al, 2.1 Å deep: 72.27", "Ni bonded to 8 Al and 6 Ni, 2.1 Å deep: 852.83"], "structure": {"about": "In Å, with z along the outward normal. The atoms with lines are numbered, and the rest of the species and the slab's nearest atoms follow.", "cell_ang": [[11.43, 0.0, 0.0], [-5.715, 8.082, 0.0], [0.0, 0.0, 20.0]], "atoms": ["O1 0.00 0.00 0.00", "C2 0.00 -1.37 0.55", "C3 1.23 -1.56 1.41", "Ni4 0.00 -2.03 -1.30", "Al5 -1.40 0.35 -1.27", "C -1.24 -1.56 1.40", "H -1.29 -2.59 1.76", "H -1.19 -0.89 2.28", "H -2.17 -1.35 0.86", "H 1.18 -0.90 2.28", "H 2.16 -1.36 0.87", "H 1.28 -2.60 1.76", "Al 1.39 0.35 -1.27", "Al -1.47 -3.84 -1.34", "Al 1.47 -3.83 -1.34", "Ni -2.82 2.31 -1.52", "Al 1.39 -1.71 -3.36", "Al -1.39 -1.71 -3.36", "Ni -2.89 -1.70 -1.52", "Ni 2.89 -1.70 -1.52", "Ni 0.00 2.42 -1.60", "Ni 0.00 0.34 -3.40", "Ni -2.82 0.30 -3.42", "Ni 0.00 -3.76 -3.45", "Al -4.27 0.31 -1.30", "Al -1.44 2.35 -3.44", "Al 4.27 0.31 -1.31"]}, "run_times": ["the ground state of a slab in VASP, in PBEsol and then RPBE and then r²SCAN (74 atoms): 1,372 s on 16 vCPUs (AMD EPYC).", "a core hole of a slab in VASP, in PBEsol and then RPBE and then r²SCAN, 5 runs (74 atoms): 612 to 1,023 s each on 16 vCPUs (AMD EPYC, Intel Xeon)."]}